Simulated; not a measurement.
{"formula": "CoP3", "space_group": "Im-3", "property": "the band gap in LAK, TASK, mTASK or HLE17, semilocal stand-ins for a hybrid", "method": {"name": "a meta-GGA made for gaps, starting from the crystal as relaxed in r²SCAN", "program": "VASP 6.6.1", "settings": {"functional": "TASK"}, "run_in": "TASK", "in_general": "Each meta-GGA is self-consistent on the ground state's structure and magnetic order, without spin–orbit coupling. In our tests against measured gaps, mean errors for s–p semiconductors and wide-gap insulators were: TASK +0.1 and −0.5 eV, mTASK +0.4 and +0.5, LAK −0.2 and −2.4, HLE17 −0.3 and −1.7, and r²SCAN −0.6 and −2.5. All were low for oxides with empty d shells, and TASK averaged −0.7 in oxides and fluorides. VASP gives the levels, and our own scripts find the band edges. Any check in GPAW calls Libxc through a wrapper of our own for LAK and HLE17, and makes some of its PAW files afresh."}, "structure": {"cell": {"a": 7.69}, "sites": [["Co", "8c", 0.25, 0.25, 0.25], ["P", "24g", 0, 0.1455, 0.3479]], "relaxed_in": "r²SCAN", "starting_structure": "a measured one from the Crystallography Open Database"}, "values": {"band_gap_in_TASK_in_eV": 0, "excess_of_the_least_direct_gap_over_the_band_gap_in_TASK_in_eV": null}, "notes_on_the_results": {"notes": ["Band gap in TASK, by VASP, on the structure that r²SCAN gave: none, as the valence and conduction bands overlap, by at least 0.04 eV. The valence bands' top is at Γ, and the conduction bands' bottom at a point near k = (0.25, 0, 0). It was run without spin, as the ground state has no moments, so a gap that needs moments, as a Mott insulator's does, would be missed. Here k is in the reciprocal axes of the conventional cell.", "Band gap in r²SCAN itself, by our DFT code in the ground state: none, as the valence and conduction bands overlap, by at least 0.07 eV. The valence bands' top is at Γ, and the conduction bands' bottom at a point near k = (0.27, 0, 0)."]}, "run_times": {"this_calculation": ["VASP, TASK ground state and band-edge search (16 atoms, 5×5×5 k-mesh): 12 min on 16 vCPUs (AMD EPYC)."]}}